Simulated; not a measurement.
{"formula": "CsPrS2", "space_group": "R-3m", "property": "point defect", "of": {"defect": "Cs on Pr's site"}, "method": {"name": "HSE06 supercell at one k-point, with the atoms held where r²SCAN+rVV10 left them after a search in PBEsol, and corrected for its size", "program": "VASP 6.6.1, with our DFT code for the band gap and the permittivities, and pydefect 0.10.1 for the correction", "known_error": "This sort of defect wasn't checked systematically, but donors' levels deeper than 0.1 eV were 0.3 eV from measured ones on average, and anion vacancies' 0.5 eV; it binds localised holes less deeply than our study in r²SCAN, by up to 2 eV in the widest gaps."}, "notes": ["Charges from +4 to −2 were calculated, in a supercell of 48 atoms whose images lie 12.0 Å apart. There, at one mean-value k-point, away from Γ, VASP relaxed 22 defect structures with PBEsol, and then, with r²SCAN+rVV10, the best at each charge that the defect held. A relaxation stops, often at its first step in the second functional, once it is predicted to gain under 4 meV more in the first or 8 meV in the second, and that gain is counted. One that runs out of steps may have up to 50 meV left. The size correction (after Kumagai and Oba) uses a static permittivity of 8.7 to 14.5 by axis.", "Only the nearest neighbours are listed, so longer bonds may be left out.", "The remaining notes are on the crystal's structure and ground state.", "Pr is calculated as trivalent, with its 4f electrons held in the core, so their moment and levels are left out. Its PAW file is pslibrary's, regenerated with an added f projector that was set by agreement with VASP.", "The gap in r²SCAN+rVV10 is usually too narrow, but the 4f levels that are left out, above all Pr's and Tb's, can really lie inside a wide gap, and make the real one narrower still."], "caution": "Some of these results are doubtful; see the notes after them.", "structure": {"cell": {"a": 4.242, "c": 24.194}, "sites": [["Cs", "3a", 0, 0, 0], ["Pr", "3b", 0, 0, 0.5], ["S", "6c", 0, 0, 0.23]], "relaxed_in": "r²SCAN+rVV10", "starting_structure": "a calculated one from the Materials Project"}, "values": {"host_band_gap_eV": 3.01, "stable_charges": [0, -1, -2], "further_charges_may_be_stable": true, "transition_levels": [{"charges": "0/-1", "above_valence_band_eV": null, "below_conduction_band_eV": null}, {"charges": "-1/-2", "above_valence_band_eV": 0.71, "below_conduction_band_eV": 2.3}]}, "ground_state": {"method": "r²SCAN+rVV10", "program": "our DFT code", "energy_above_hull_meV_per_atom": 0, "magnetic_order_without_4f_moments": "none"}, "notes_on_the_results": {"notes": ["VASP then ran HSE06 on three of the defect's structures and on the perfect cell, with the atoms held. Those are the states that were stable in r²SCAN or might become so, and the hybrid hasn't tested any other charge. The valence-band top is the perfect cell's highest level, moved by r²SCAN's step from its k-point to the true top, and the gap of 3.0 eV is HSE06's by our DFT code. The 4f electrons of Pr are held in the core, so any band edge, level or trapping that they would bring is left out.", "As the Fermi level rises through the gap, the defect's charge goes from 0 to −1, then −2. (0/−1) isn't settled: at a charge of 0, a further hole may well be held like the one before it, but this method can't show by how much. (−1/−2) lies 0.71 eV above the valence-band top and 2.30 eV below the conduction-band bottom. It isn't known whether the defect can turn positive.", "Counting from the valence-band top, the study from r²SCAN+rVV10's energies, in the same gap, has (0/−1) not settled; (−1/−2) at 1.09 eV. That study's energy at a charge of −1 isn't plain r²SCAN's, whose self-interaction tends to spread a carrier. The trapped hole's energy is taken from its orbital, as calculated in the same structure without that carrier.", "At a charge of −2, it has 6 S at 3.27 Å, where Pr had 6 S at 2.89 Å. At a charge of −1, with one unpaired electron and 61% of the atoms' spin on one S, it has 6 S at 3.17 to 3.29 Å, where Pr had 6 S at 2.89 Å.", "With self-interaction taken out, the study in r²SCAN traps a hole 1.09 eV from the valence-band top, at a charge of −1. Methods can differ by half an eV or more on such a carrier, even on one structure.", "HSE06 often makes so wide a gap too narrow, by a few tenths of an eV or, in the widest, by over 2 eV, so levels may lie further from one edge or both than is given, and one just inside the true gap may be missed.", "Another form of this crystal is 3 meV per atom lower, so this one may be unstable to a distortion that this supercell can't hold."]}, "run_times": {"this_property": ["Our DFT code, r²SCAN single point, 2 runs (4 atoms): 6 s (81 k-points) and 9 s (392 k-points) on 4 vCPUs (Intel Xeon).", "Our DFT code, r²SCAN single point with band energies, 3 runs (4 atoms): from 6 s (81 k-points, bands at 50 k-points) to 6 s (196 k-points, bands at 4 k-points) on 4 vCPUs (Intel Xeon), summing to 18 s.", "Our DFT code, HSE06 single point with band energies (4 atoms, 81 k-points, bands at 1 k-point): 16 s on 16 vCPUs (Intel Xeon).", "Our DFT code, r²SCAN DFPT Γ-point phonons, permittivity and Born charges with their ground state (4 atoms, 196 k-points, 256-point k-mesh for the field's response in a reduced basis, 672-point k-mesh for the sum of the electric susceptibility): 1.8 min on 16 vCPUs (Intel Xeon).", "pydefect, finite-size charge corrections, 33 runs: 2 to 5 s each on 4 vCPUs, summing to 77 s.", "Its runs, timed or not, include those on the perfect crystal, and the semilocal search for the defect's structures."]}}